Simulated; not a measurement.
{"formula": "LaIrPdP2", "space_group": "P4/nmm", "property": "band gap", "method": {"name": "HSE06, without phonons or spin–orbit coupling, but for the values that name the coupling", "program": "dft", "known_error": "In our tests HSE06 closed several narrow gaps, of up to 0.3 eV, and an optical one of 0.75 eV. A zero can also be false where the real crystal has a lower symmetry."}, "structure": {"origin_choice": 2, "cell": {"a": 4.286, "c": 9.563}, "sites": [["La", "2c", 0.25, 0.25, 0.2544], ["Ir", "2c", 0.25, 0.25, 0.606], ["Pd", "2a", 0.75, 0.25, 0], ["P", "2b", 0.75, 0.25, 0.5], ["P", "2c", 0.25, 0.25, 0.8562]], "relaxed_in": "r²SCAN", "starting_structure": "a calculated one from the Open Quantum Materials Database"}, "values": {"band_gap_eV": 0.0, "band_gap_with_spin_orbit_eV": 0.0}, "ground_state": {"method": "r²SCAN", "program": "dft", "energy_above_hull_meV_per_atom": 0, "band_gap_eV": 0.0, "band_gap_with_spin_orbit_eV": 0.0, "magnetic_order": "none"}, "notes_on_the_results": {"notes": ["When HSE06 is made self-consistent with spin–orbit coupling, there is still no gap."]}, "run_times": {"this_property": ["HSE06 single point with band energies (10 atoms, 147 k-points, bands at 10 k-points): 3.8 min on 16 vCPUs (AMD EPYC).", "r²SCAN+SOC single point with band energies (10 atoms, 144 k-points, with a search for the band edges over many further k-points): 17 s on 16 vCPUs (AMD EPYC).", "HSE06+SOC single point with band energies (10 atoms, 147 k-points, bands at 3 k-points): 6.8 min on 32 vCPUs (AMD EPYC).", "Together these used 4.7 vCPU-hours."]}}